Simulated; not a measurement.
{"formula": "Zr2GeSiTe2", "space_group": "P-4m2", "property": "one free layer's structure and bands, and the energy to peel it off the crystal", "method": {"name": "r²SCAN+rVV10", "program": "dft", "known_error": "In our tests its exfoliation energies lay within the wide scatter of measurements for three crystals and 35% under the one measurement for a fourth, and of gapless layers only graphene has been compared, whose work function it put 0.3 eV too low."}, "notes": ["The layer's values leave out spin–orbit coupling.", "The shortest contact between the crystal's layers is Te–Te.", "The layer was relaxed with about 14 Å of vacuum between its images, keeping its symmetry, and wasn't tested for distortions or unstable vibrations. Its cell is converged to about 0.3% by its stress, with any steps made between relaxations in fixed cells.", "The space group and the ground state are the bulk crystal's, as are the sizes of the errors in the later notes, though their warnings about the method hold for the layer too."], "structure": {"free_layer": {"layer_group_in_its_standard_setting": "p-4m2", "cell": {"a": 3.703, "b": 3.703, "gamma": 90.0}, "columns": ["element", "x", "y", "height_Å"], "atoms": [["Zr", 0.5, 0.0, -2.147], ["Zr", 0.0, 0.5, 2.147], ["Ge", 0.0, 0.0, 0.0], ["Si", 0.5, 0.5, 0.0], ["Te", 0.0, 0.5, -3.508], ["Te", 0.5, 0.0, 3.508]], "relaxed_in": "r²SCAN+rVV10"}, "bulk_crystal": {"cell": {"a": 3.724, "c": 9.775}, "sites": [["Zr", "2g", 0, 0.5, 0.219], ["Ge", "1a", 0, 0, 0], ["Si", "1b", 0.5, 0.5, 0], ["Te", "2g", 0, 0.5, 0.647]], "relaxed_in": "r²SCAN+rVV10", "starting_structure": "a calculated one from the Open Quantum Materials Database"}}, "values": {"exfoliation_energy_meV_per_Å2": 29.0, "exfoliation_energy_meV_per_atom": 67, "layer_band_gap_eV": 0.0, "layer_states_at_fermi_level_per_eV_per_atom": 0.23, "layer_work_function_eV": 4.85, "layer_magnetic_order": "none", "layer_thickness_between_outermost_nuclei_Å": 7.02, "layer_strain_when_freed_percent": -0.6, "layer_spacing_in_the_crystal_Å": 9.78, "shortest_contact_between_layers_Å": 3.9}, "ground_state": {"method": "r²SCAN+rVV10", "program": "dft", "energy_above_hull_meV_per_atom": 4, "magnetic_order": "none"}, "run_times": {"this_property": ["r²SCAN+rVV10 single point, 5 runs (6 atoms): from 15 s (225 k-points, cell with vacuum) to 28 s (225 k-points, spin-polarised, cell with vacuum) on 4 vCPUs (AMD EPYC), summing to 1.8 min.", "r²SCAN+rVV10 single point (6 atoms, 1,575 k-points): 17 s on 16 vCPUs (AMD EPYC).", "r²SCAN+rVV10 relaxation in a fixed cell, 3 runs (6 atoms, 225 k-points, cell with vacuum): from 10 s (6 steps) to 12 s (5 steps) on 16 vCPUs (AMD EPYC), summing to 33 s.", "r²SCAN+rVV10 single point with band energies, 2 runs (6 atoms, 225 k-points, cell with vacuum): 8 s (bands at 100 k-points) and 19 s (bands at 287 k-points) on 16 vCPUs (AMD EPYC).", "r²SCAN+rVV10 single point with band energies, 2 runs (6 atoms, 225 k-points, cell with vacuum): 20 s (bands at 27 k-points) and 23 s (bands at 24 k-points) on 4 vCPUs (AMD EPYC).", "Together these used 31 vCPU-minutes."]}}